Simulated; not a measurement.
{"formula": "C14H28MnN2O12S2", "space_group": "P-1", "property": "magnetic ground state among collinear orders", "method": {"name": "r²SCAN+rVV10", "program": "dft", "known_error": "On insulators without a U in our tests, it told rightly whether a magnet has a net moment or is an antiferromagnet in 124 of 135, missed measured ordered moments by 0.4 μB on average, and gave an order to 9 of 22 that really have none. Its competing phases and elements may have used any of our builds. Put on one zero, their energies agreed within 0.13 meV per atom in nine of ten, but about one magnetic run in fifty ended in another state."}, "notes": ["The moments are spins alone, and a site's is that within a sphere whose radius is about 0.4 of its atom's shortest bond.", "Without a U, the gap in r²SCAN+rVV10 of a compound with moments on an open d shell can be several times too narrow."], "caution": "Some of these results are doubtful; see the notes after them.", "values": {"magnetic_order": "ferromagnetic", "kind_of_order_is_decided_in_this_method": false, "net_moment_μB_per_formula_unit": 5.0, "magnetisation_T": 0.11, "site_moments_μB": {"Mn": 4.24}, "list_of_orders": [{"order": "spins opposed in all of the Mn–Mn pairs at 6.60 Å, all at 8.00 Å and none at 10.86 Å", "energy_meV_per_magnetic_atom": -0.2}, {"order": "spins opposed in all of the Mn–Mn pairs at 6.60 Å, all at 8.00 Å and all at 10.86 Å", "energy_meV_per_magnetic_atom": -0.2}, {"order": "spins opposed in none of the Mn–Mn pairs at 6.60 Å, all at 8.00 Å and all at 10.86 Å", "energy_meV_per_magnetic_atom": -0.1}, {"order": "spins opposed in none of the Mn–Mn pairs at 6.60 Å, all at 8.00 Å and none at 10.86 Å", "energy_meV_per_magnetic_atom": -0.1}, {"order": "parallel spins", "energy_meV_per_magnetic_atom": 0}]}, "structure": {"cell": {"a": 6.599, "b": 7.998, "c": 10.858, "alpha": 81.87, "beta": 78.39, "gamma": 75}, "sites": [["N", "2i", 0.3126, 0.5998, 0.8129], ["H", "2i", 0.001, 0.42, 0.4162], ["H", "2i", 0.0833, 0.2131, 0.6039], ["H", "2i", 0.1637, 0.6829, 0.8299], ["H", "2i", 0.1603, 0.975, 0.297], ["H", "2i", 0.1783, 0.6574, 0.0976], ["H", "2i", 0.2465, 0.4229, 0.7113], ["H", "2i", 0.2998, 0.1524, 0.8842], ["H", "2i", 0.3224, 0.5037, 0.8874], ["H", "2i", 0.3676, 0.7524, 0.0542], ["H", "2i", 0.3864, 0.969, 0.8361], ["H", "2i", 0.4258, 0.6701, 0.8094], ["H", "2i", 0.4272, 0.255, 0.434], ["H", "2i", 0.5131, 0.4448, 0.6764], ["H", "2i", 0.4852, 0.957, 0.3838], ["Mn", "1a", 0, 0, 0], ["C", "2i", 0.06, 0.7776, 0.4338], ["C", "2i", 0.1064, 0.6613, 0.5381], ["C", "2i", 0.1964, 0.884, 0.3779], ["C", "2i", 0.2922, 0.6473, 0.5852], ["C", "2i", 0.3464, 0.5157, 0.6937], ["C", "2i", 0.379, 0.8739, 0.427], ["C", "2i", 0.4278, 0.7553, 0.5295], ["O", "2i", 0.0887, 0.17, 0.1154], ["O", "2i", 0.1222, 0.456, 0.1409], ["O", "2i", 0.2128, 0.7696, 0.0653], ["O", "2i", 0.255, 0.0604, 0.8534], ["O", "2i", 0.3589, 0.2929, 0.9738], ["O", "2i", 0.3951, 0.2023, 0.1926], ["S", "2i", 0.2402, 0.2819, 0.1072]], "relaxed_in": "r²SCAN+rVV10", "starting_structure": "a measured one from the Crystallography Open Database"}, "ground_state": {"method": "r²SCAN+rVV10", "program": "dft", "energy_above_hull_meV_per_atom": 114}, "notes_on_the_results": {"notes": ["By their coarse meshes of k-points, the list's energies can be several meV off.", "The lowest orders that were compared lie within 1 meV per magnetic atom of each other, so in this method the crystal would order only below about 10 K, if at all, unless other pairs of spins couple more strongly.", "Its volume ends 6% smaller than in the measured structure from which it began. The calculation leaves out thermal and zero-point expansion.", "The magnetic order is undecided, since the lowest states are too close to rank with confidence. One of them has opposed spins and no net moment, and the values are for another.", "No state is clearly lower than this one, of those found from 12 collinear starts. The list's distances and energies, per Mn, are from rougher runs with fewer k-points, on the structure relaxed from parallel spins. With the full k-points, and relaxed only where that promised a gain, the best other state lies 0.2 meV per Mn lower. That is so slight that parallel spins are shown by convention. The list leaves out further states, from 0.0 up.", "Holding a net 1 μB per Mn in place of 5 costs 2.1 eV with no atom moved, so that wasn't relaxed. Holding a net 3 μB per Mn in place of 5 costs 1.8 eV with no atom moved, so that wasn't relaxed."]}}